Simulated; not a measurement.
{"formula": "Y4AlN3", "space_group": "P6_3/mmc", "property": "phonon-limited electrical resistivity", "method": {"name": "An attempt at harmonic phonons and their coupling to the electrons by linear response in r²SCAN, without spin–orbit coupling", "program": "dft", "known_error": "In our tests, several metals that have been made had an imaginary phonon in PBEsol, and of the 48 that didn't, three had one in r²SCAN."}, "values": {"resistivity_300K_microohm_cm": null}, "structure": {"cell": {"a": 3.478, "c": 26.678}, "sites": [["Y", "4e", 0, 0, 0.1555], ["Y", "4f", "1/3", "2/3", 0.0517], ["Al", "2c", "1/3", "2/3", 0.25], ["N", "2a", 0, 0, 0], ["N", "4f", "1/3", "2/3", 0.6078]], "relaxed_in": "r²SCAN", "starting_structure": "a calculated one from the Open Quantum Materials Database"}, "ground_state": {"method": "r²SCAN", "program": "dft", "energy_above_hull_meV_per_atom": 86, "magnetic_order": "none"}, "notes_on_the_results": {"notes": ["No value is given. In r²SCAN it has an imaginary harmonic phonon, of 13.2i meV at q = (0.5, 0, 0) in the reciprocal axes of the cell that is given. The crystal may distort, or be held by its atoms' own motion, or the functional may be wrong. In that phonon, Al has 96% of the atoms' mean square displacement. That displacement is 97% in the plane of a and b. Of the mean square motion between Al and its nearest neighbours (Al and Y), 58% is along the bonds and the rest across them."]}, "run_times": {"this_property": ["r²SCAN single point, 2 runs (16 atoms): 5 s (49 k-points) and 21 s (392 k-points) on 4 vCPUs.", "r²SCAN relaxation (16 atoms, 242 k-points, 3 steps): 14 s on 4 vCPUs (Intel Xeon 6975P-C).", "r²SCAN DFPT electron–phonon coupling with its ground state, Boltzmann resistivity and Eliashberg equations, stopped early after an imaginary phonon (16 atoms, 128 k-points, 16-point q-mesh): 3.2 min on 60 vCPUs (AMD EPYC).", "Together these used 3.2 vCPU-hours."]}}